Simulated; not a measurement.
{"formula": "KMgP3O9", "space_group": "P-6c2", "property": "point defect", "of": {"defect": "V on Mg's site"}, "method": {"name": "r²SCAN supercell at one k-point, searched from several starting structures in PBEsol, corrected for its size, and set against HSE06's band edges", "program": "VASP 6.6.1, with our DFT code for the band edges and the permittivity, and pydefect 0.10.1 for the correction", "known_error": "Twenty-nine levels of Ti to Cu, nearly all in tetrahedral semiconductors, were 0.2 eV from measured ones on average, but both in gaps of over 3.5 eV were 0.8 too high; formation energies were 0.5 eV off for Schottky and Frenkel pairs, nearly all in halides, and a like calculation of neutral oxygen vacancies was 0.8 eV off."}, "notes": ["Charges from +3 to −3 were calculated, in a supercell of 84 atoms whose images lie 9.8 Å apart. There, at one mean-value k-point, away from Γ, VASP relaxed 37 defect structures with PBEsol, and then, with r²SCAN, the best at each charge that the defect held. A relaxation stops, often at its first step in the second functional, once it is predicted to gain under 4 meV more in the first or 8 meV in the second, and that gain is counted. One that runs out of steps may have up to 50 meV left. The size correction (after Kumagai and Oba) uses a static permittivity of 4.9 to 5.3 by axis.", "Only the nearest neighbours are listed, so longer bonds may be left out.", "The remaining notes are on the crystal's structure and ground state.", "A real form can lie above another if it is made at high pressure or temperature. DFT can also misrank two forms, as r²SCAN puts rutile above anatase, and hcp Co above bcc.", "The gap in r²SCAN is typically 20 to 30% too narrow, by our tests."], "caution": "Some of these results are doubtful; see the notes after them.", "values": {"stable_charges": null, "transition_levels": null, "formation_energy_with_fermi_level_at_valence_band_top_eV": null, "formation_energy_with_fermi_level_in_mid_gap_eV": null}, "structure": {"cell": {"a": 6.623, "c": 9.822}, "sites": [["K", "2a", 0, 0, 0], ["Mg", "2c", "1/3", "2/3", 0], ["P", "6k", 0.4416, 0.049, 0.25], ["O", "6k", 0.4275, 0.2839, 0.25], ["O", "12l", 0.0741, 0.4115, 0.12]], "relaxed_in": "r²SCAN", "starting_structure": "a measured one from the Crystallography Open Database"}, "ground_state": {"method": "r²SCAN", "program": "our DFT code", "energy_above_hull_meV_per_atom": 6, "magnetic_order": "none"}, "notes_on_the_results": {"notes": ["The band edges are HSE06's, by our DFT code, 7.0 eV apart. Aligned by the mean electrostatic potential, HSE06's valence-band top lies 0.86 eV below r²SCAN's, and its conduction-band bottom 0.36 eV above r²SCAN's, whose gap is 5.80 eV with the supercell's settings. Unless it is said below, a deep level stays put while those edges move, so its depth changes by that edge's shift.", "The defect's levels aren't settled, since at a charge of +3 a run didn't finish or didn't settle, and at a charge of −3 the whole cell rearranged. Started from the same rearrangement, the perfect supercell gains nothing that matters in PBEsol, so the rearrangement is the defect's own, and reaches too far for this cell.", "The study goes on without counting those runs of the defect, so none of the numbers below is settled. As the Fermi level rises through the gap, the defect's charge goes from +2 to +1, then 0, then −2. (+2/+1) lies 1.14 eV above the valence-band top and 5.88 eV below the conduction-band bottom. (+1/0) lies 3.63 eV above the valence-band top and 3.39 eV below the conduction-band bottom. (0/−2) lies 6.03 eV above the valence-band top and 0.99 eV below the conduction-band bottom. It takes more than one electron at once (negative U), and there the charge −1 lies 2.34 eV higher.", "At a charge of +2, with one unpaired electron and 93% of the atoms' spin on one V, it has 6 O at 1.91 to 1.96 Å, where Mg had 6 O at 2.07 Å. At a charge of +1, with two unpaired electrons and 99% of the atoms' spin on one V, it has 6 O at 2.02 Å, where Mg had 6 O at 2.07 Å. At a charge of 0, with three unpaired electrons and 99% of the atoms' spin on one V, it has 6 O at 2.12 Å, where Mg had 6 O at 2.07 Å. At a charge of −2, with three unpaired electrons and 98% of the atoms' spin on one V, it has 6 O at 2.08 to 2.19 Å, where Mg had 6 O at 2.07 Å, and one O atom has moved 1.1 Å off its site.", "Formation energy, not settled: 0.60 eV with the Fermi level in mid-gap (−4.04 eV at the valence-band top and −1.25 eV at the conduction-band bottom), under the conditions of growth that favour the defect most, with chemical potentials, counted from the elements at 0 K, of −3.35 eV for V and −4.79 eV for Mg, in equilibrium with elemental P, solid KVP₄O₁₂ (structure by analogy) and solid KVP₂O₇ from the Materials Project. Where the energy is below zero, the defect would form until it had moved the Fermi level.", "At a charge of 0 the defect can capture a hole from the valence-band top, which frees 3.63 eV. Its luminescence isn't settled, since its levels aren't, so these numbers are only for information. The atoms then move, by 2.3 amu^½ Å in mass-weighted distance, and give 1.09 eV to phonons, so the emission peaks at 2.53 eV. Of that relaxation, 0.42 eV is the correction for the cell's size, mostly for the ions' polarisation beyond it. The motion and its forces are only those within the cell. By the forces that set off that motion, the phonons' mean energy is 98 meV, and so the Huang–Rhys factor is 11. That makes the band 0.77 eV wide at half its height in the cold, and 0.79 eV at 300 K. The two states' parabolas cross 1.5 eV up, which is the classical barrier to capture without light. Any error in HSE06's gap passes into these energies.", "At a charge of +3 and −3 at least one starting structure didn't settle, or rearranged the whole cell, and is left out. Where V has a partly filled d or f shell, its levels are less sure, since r²SCAN misplaces such a shell.", "These further numbers aren't settled. Another state at a charge of −3 isn't counted, since the whole cell rearranged. If it is counted, then by r²SCAN's own states, at +3, +2, +1, 0, −1, −2 and −3, (−2/−3) lies 0.10 eV below the conduction-band bottom.", "The remaining notes are on the crystal's structure and ground state.", "The crystal lies 6 meV per atom above another structure of this formula, one from our own calculations in space group R3."]}, "run_times": {"this_property": ["Our DFT code, r²SCAN single point (28 atoms, 48 k-points): 18 s on 4 vCPUs (AMD EPYC).", "Our DFT code, HSE06 single point with band energies (28 atoms, 18 k-points, bands at 1 k-point): 48 s on 16 vCPUs (AMD EPYC).", "Our DFT code, r²SCAN single point with band energies (28 atoms, 75 k-points, bands at 4 k-points): 18 s on 4 vCPUs (AMD EPYC).", "Our DFT code, r²SCAN DFPT Γ-point phonons, permittivity and Born charges with their ground state (28 atoms, 48 k-points, further k-points of its own for the field's response): 70 s on 16 vCPUs (AMD EPYC).", "pydefect, finite-size charge corrections, 41 runs: 2 to 3 s each on 4 vCPUs, summing to 93 s.", "Its runs, timed or not, include those on the perfect crystal, and any on an element, but not those behind its hull of competing phases."]}}